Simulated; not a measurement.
{"material": "amorphous AlTaO₄ on GaAs", "family": "amorphous insulators on silicon, germanium and other cubic channels", "design": {"channel": "GaAs", "host": "Al", "guest": "Ta", "share": 0.5, "nitrogen": 0}, "what": "band alignment of amorphous AlTaO₄ and GaAs(001), as the mean of 10 stacks", "method": "A stack is periodic, with two abrupt interfaces on GaAs(001), and has no native oxide, interlayer, hydrogen or fixed charge. Both of the channel's faces end in Ga. The insulator has just enough extra anions to take the electrons of the faces' cut bonds. The insulator was melted and quenched between the faces by the learned potential PET-MAD, with every mass set to 25 u, under restraints that keep the channel whole, its back bonds free of anions, the anions apart and the film unpolarised. Then r²SCAN relaxed it for up to about eight steps at one k-point, with the channel's inner planes held, and lined up the two sides by the potentials at their atoms. The insulator's edges are medians over 6 cells of the glass alone, which PET-MAD quenched and r²SCAN relaxed. They are from PBE0 with 1/ε∞ of exact exchange, in one snapshot of PET-MAD's zero-point and 300 K vibrations. The channel's edges are HSE06's at r²SCAN's lattice, with the valence edge raised as spin–orbit coupling raises r²SCAN's. The code is our DFT code, but for the channel's lattice and spin–orbit shift and the glass's ε∞, which are VASP's. The optical permittivity is from r²SCAN in VASP.", "check_against_measurements": {"summary": "This method failed its check, against internal photoemission from one group on 12 channels and photoemission from seven groups on silicon. Between channels, a change in the insulator's conduction edge over the channel's valence edge was 0.68 eV off (root mean square), where 0.5 was allowed and predicting no change gives 0.70. A change of insulator was 0.69 eV off for electrons, against 0.64, and 0.87 for holes, against 0.92. Without silica, both were about twice as far off as predicting no change. Against internal photoemission, the conduction edges of insulators other than silica lay 0.5 eV too low on silicon, on average, and 0.5 eV too high on germanium. Barriers for holes were 0.7 eV too high on average, and Al₂O₃'s and HfO₂'s on silicon 0.9 to 2.3 eV too high. Nine of the alloy channels weren't compared, SiGe among them. The channel's gap, which the barrier for electrons subtracts, is unchecked, as are the density, the permittivity and the bonds.", "properties": {}}, "caveats": ["The potential feels no long-range field, and it sets where the ions near the interface end up, and so the interface's dipole. Melting eight pairs again in r²SCAN moved their mean barriers by up to 0.7 eV, and the standard errors leave that out.", "A stack has a gap if r²SCAN gives it over 0.3 eV at its one k-point. The others are averaged in, and the mean is unsound if they are the majority.", "By our own rule, a cell is partly crystallised if its cations' strongest Bragg peak is over half a perfect crystal's. Glassy ones have 0.15 to 0.4 of it, and some lie between.", "The hybrid's gaps of these glasses can miss those of real films by about 2 eV either way. Silica's is 9.9 eV against a measured 8.9 (Afanas'ev and Stesmans, 2000)."], "against_photoemission": "This very pair wasn't compared. In the check's Al₂O₃ on GaAs, the insulator's conduction edge over the channel's valence edge is 0.12 eV below one group's measured value, and the barrier for holes is 1.19 eV above what follows from that group's gap of the insulator. In the check's AlLaO₃ on GaAs, the insulator's conduction edge over the channel's valence edge is 0.48 eV above one group's measured value, and the barrier for holes is 0.13 eV below what follows from that group's gap of the insulator. This design may miss by another amount.", "percent_of_stacks_with_a_gap": 100.0, "channel_gap_ev": 1.231, "values": {"electron_barrier_ev": 1.61, "hole_barrier_ev": 3.52, "insulator_gap_ev": 6.361, "density_g_cm3": 5.26, "optical_permittivity": 3.216}, "standard_errors_of_sampling": {"electron_barrier_ev": 0.178, "hole_barrier_ev": 0.144, "insulator_gap_ev": 0.176, "density_g_cm3": 0.087, "optical_permittivity": 0.061}, "standard_deviation_between_stacks_ev": 0.412, "with_the_glass_edges_from": {"r2scan": {"electron_barrier_ev": 0.821, "hole_barrier_ev": 2.127}, "hse06": {"electron_barrier_ev": 1.203, "hole_barrier_ev": 2.898}, "dielectric_dependent_pbe0_at_rest": {"electron_barrier_ev": 1.754, "hole_barrier_ev": 3.692}}, "partly_crystallised_but_counted_with_the_rest": {"stacks": "0 of 10", "cells_of_the_glass": "0 of 6"}, "definitions": "The barrier for holes is the channel's valence edge less the insulator's, and that for electrons is the insulator's conduction edge less the channel's. By our own rule, the glass's valence edge passes over one filled level for every 20 anions, which in oxides usually puts it 0.2 to 0.7 eV under the highest, and with nitrogen can put it further. Its conduction edge passes over up to as many empty levels that are spread over fewer than ten atoms.", "run_times": ["r²SCAN and HSE06 on the channel's crystal in our DFT code (8 atoms): 46 s on 16 vCPUs (Intel Xeon).", "melt, quench and vibrations of the glass with PET-MAD, 6 runs (108 atoms): 1,697 to 1,790 s each on 4 vCPUs (AMD EPYC).", "r²SCAN relaxation of the glass in our DFT code, 6 runs (108 atoms): 125 to 575 s each on 16 vCPUs (AMD EPYC).", "levels of the glass in our DFT code, once with HSE06 and twice with dielectric-dependent PBE0, 6 runs (108 atoms): 189 to 618 s each on 16 vCPUs (AMD EPYC, Intel Xeon).", "melt and quench of the insulator on the channel with PET-MAD, 10 runs (238 atoms): 614 to 1,431 s each on 16 vCPUs (AMD EPYC, Intel Xeon).", "r²SCAN relaxation of the stack in our DFT code, 10 runs (238 atoms): 242 to 661 s each on 16 vCPUs (AMD EPYC, Intel Xeon)."]}